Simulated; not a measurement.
{"formula": "CsNO3", "space_group": "P3_1", "property": "effective masses", "method": {"name": "r²SCAN without spin–orbit coupling or phonons, as the bare bands' conductivity masses, averaged over each edge's carriers at 300 K", "program": "The DFT code and BoltzTraP2 26.3.1"}, "notes": ["A carrier's mass is the harmonic mean over directions.", "The distance to the next band is the least at one k-point, among the states within 0.1 eV of the edge.", "A density-of-states mass gives the effective density of states at 300 K, and can lie under the conductivity mass where a band isn't parabolic.", "Values are capped at 50 mₑ. A heavier mass is only rough, and the interpolation's noise can make it far too light.", "The remaining notes are on the crystal's structure and ground state.", "The gap in r²SCAN is typically 20 to 30% too narrow, by our tests."], "caution": "Some of these results are doubtful; see the notes after them.", "structure": {"cell": {"a": 10.881, "c": 7.709}, "sites": [["Cs", "3a", 0.0988, 0.2208, 0], ["Cs", "3a", 0.1099, 0.5548, 0.3496], ["Cs", "3a", 0.4455, 0.2296, 0.3709], ["N", "3a", 0.0963, 0.8981, 0.1346], ["N", "3a", 0.1358, 0.5978, 0.8249], ["N", "3a", 0.4673, 0.2269, 0.9029], ["O", "3a", 0.0132, 0.2347, 0.4285], ["O", "3a", 0.0687, 0.8173, 0.2617], ["O", "3a", 0.0761, 0.4678, 0.7979], ["O", "3a", 0.1018, 0.6475, 0.9511], ["O", "3a", 0.1099, 0.1059, 0.3773], ["O", "3a", 0.2326, 0.6825, 0.7237], ["O", "3a", 0.4221, 0.3088, 0.9417], ["O", "3a", 0.4228, 0.1488, 0.7724], ["O", "3a", 0.5601, 0.2232, -0.0025]], "relaxed_in": "r²SCAN", "starting_structure": "a calculated one from the Materials Project"}, "values": {"electron_mass_mₑ": 9.9, "electron_masses_by_direction_mₑ": {"in the ab plane": 19, "along c": 5.1}, "electron_density_of_states_mass_mₑ": 9.5, "effective_density_of_conduction_states_at_300_K_per_cm3": 7.4e+20, "conduction_bottom_at": "L", "distance_to_the_next_conduction_band_eV": 0.0, "hole_mass_mₑ": "over 50", "hole_masses_by_direction_mₑ": {"in the ab plane": "over 50", "along c": "over 50"}, "hole_density_of_states_mass_mₑ": 42, "effective_density_of_valence_states_at_300_K_per_cm3": 6.8e+21, "valence_top_at": "M", "distance_to_the_next_valence_band_eV": 0.0}, "ground_state": {"method": "r²SCAN", "program": "dft", "energy_above_hull_meV_per_atom": 0, "magnetic_order": "none"}, "notes_on_the_results": {"notes": ["Holes, whose edge lies at M: 510 mₑ in the ab plane and 94 along c, with a harmonic mean of 210. Their density-of-states mass, with all bands and valleys, is 41.8 mₑ. At the edge's own wavevector, the next band lies 0.01 eV lower. Among the states within 0.1 eV of the edge, that vertical distance falls to zero.", "HSE06 puts the valence top at L, so the holes' masses may differ from these."], "on_the_method": {"known_error": "We have no test on bands as narrow as its electrons' and holes', whose masses depend strongly on the functional, and whose real carriers often hop as small polarons."}}, "run_times": {"this_property": ["r²SCAN single point with band energies, 4 runs (45 atoms, 12 k-points): from 21 s (bands at 16 k-points) to 6.6 min (bands at 320 k-points) on 16 vCPUs (AMD EPYC), summing to 14 min.", "r²SCAN single point with band energies (45 atoms, 12 k-points, bands at 1 k-point): 24 s on 4 vCPUs (AMD EPYC).", "BoltzTraP2, band interpolation and Boltzmann transport (45 atoms, 18 bands, 73 irreducible k-points): 4 s on 4 vCPUs (AMD EPYC).", "Together these used 3.7 vCPU-hours."]}}